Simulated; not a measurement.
{"subject": "Segregation of Rh in place of Al to the Σ3 (112)[1-10] symmetric tilt boundary of RhAl (CsCl type)", "series": ["Guests in place of Al at the Σ3 (112)[1-10] symmetric tilt boundary of RhAl (CsCl type), in which the guest changes", "Rh in place of Al at the grain boundaries of RhAl (CsCl type), in which the boundary changes"], "method": "Plane-wave PAW r²SCAN, at a cutoff of 450 eV, with no spin–orbit coupling, zero-point energy or entropy. The periodic cell has 192 sites and one guest for every 0.87 nm² of the boundary, 9.9 Å from its images. Its size is fixed, and its second boundary, whose atoms are held, is 14.8 Å away. The learned potential PET-MAD proposed forms at the boundary from 30 starts. r²SCAN relaxed 5 of those forms, mostly the likeliest to be lowest. The perfect crystal, in a cell of 128 sites, was searched likewise. A guest beside a vacancy wasn't tried, and a large one may lie lower there. Relaxations ran to 0.015 eV/Å, looser than the program's default, on 4 k-points with a Gaussian smearing of 0.25 eV. Each energy is a single point on 22 k-points, at a smearing of 0.15 eV, with a search for lower electronic states, extrapolated to no smearing. In those the program solves a few k-points and interpolates to the rest, which isn't its default, and the search's trials take a coarser mesh. The other cells' meshes are about as dense. The other methods are such single points on r²SCAN's lowest structures, scaled to their own volume of RhAl: PBEsol (360 eV, lengths × 0.9977) and RPBE (360 eV, lengths × 1.0142). Neighbours are an element's atoms up to 1.25 times as far as its nearest. A segregation energy is a form's energy less that of the guest's lowest form in the perfect crystal, so a negative one means that the boundary binds it. Whether the guest would dissolve or precipitate isn't tested.", "known_errors": "In our tests on 6 cases in conducting compounds, twice the area moved the lowest segregation energy by 0.03 eV on average (3% of the mean size, and at most 0.05 eV), and the change in the work of separation by 0.02 eV on average (2% of the mean size, and at most 0.03 eV). Harder searches on other potentials found a form over 0.05 eV lower, in the bulk or at the boundary, in 1 of 20 random cases, and on the faces in 1 of 20. The wider cells were of NiAl, RuAl and TiN, the searches were in those, ZrN and TaN, and neither had a silicide or an antisite.", "lab_check": "Too few measurements could be compared to pass or fail our segregation energies in conducting compounds. Against the only one, a loosely measured free energy in NiAl, r²SCAN bound the guest too strongly, by 438% of the measured size.", "clean_boundary": {"method": "r²SCAN", "crystal": "CsCl type", "sigma": 3, "disorientation_deg": 60.0, "energy_J_m2": 0.646, "excess_volume_A": 0.18, "work_of_separation_J_m2": 3.93, "roomiest_hole_radius_A": 1.9, "roomiest_hole_radius_in_the_bulk_A": 1.67, "repeat_in_coincidence_cells": 1, "found_by": "A search of 1,212 trials on interatomic potentials, ranked by the learned PET-MAD, varied the grains' slide, the boundary's number of atoms and its repeat, at the crystal's composition. r²SCAN relaxed the lowest candidates, and this is the lowest of those that ended soundly, or the simplest that ties with it."}, "in_the_perfect_crystal": [{"form": "in place of Al", "r²SCAN": {"site_without_the_guest": {"neighbours": "8 Rh at a mean 2.58 Å and 6 Al at a mean 2.98 Å", "Voronoi_volume_A3": 13.2}, "guest_to_neighbours_A": {"Rh": [2.65, 2.65, 2.65, 2.65, 2.65, 2.65, 2.65, 2.65], "Al": [2.91, 2.91, 2.91, 2.91, 2.91, 2.91]}, "guest_Voronoi_volume_A3": 13.8, "largest_move_of_the_host_A": 0.07, "guest_Bader_charge_e": -0.42}}], "at_the_boundary": [{"form": "in place of Al, 1.3 Å from the plane", "such_places_per_nm2": 9.2, "r²SCAN": {"site_without_the_guest": {"neighbours": "7 Rh at a mean 2.59 Å and 6 Al at a mean 2.93 Å", "Voronoi_volume_A3": 13.7}, "guest_off_that_site_A": 0.39, "guest_to_neighbours_A": {"Al": [2.34, 2.7, 2.7], "Rh": [2.63, 2.73, 2.73, 2.73, 2.75, 2.75, 2.91]}, "guest_Voronoi_volume_A3": 14.3, "largest_move_of_the_host_A": 0.19, "guest_Bader_charge_e": -0.94, "segregation_energy_eV": -0.99}}, {"form": "in place of Al, 2.5 Å from the plane (the tightest site)", "such_places_per_nm2": 9.2, "r²SCAN": {"site_without_the_guest": {"neighbours": "8 Rh at a mean 2.59 Å and 6 Al at a mean 2.98 Å", "Voronoi_volume_A3": 13.3}, "guest_to_neighbours_A": {"Rh": [2.61, 2.61, 2.64, 2.65, 2.66, 2.69, 2.69, 2.73], "Al": [2.78, 2.78, 2.88, 3.02, 3.02, 3.02]}, "guest_Voronoi_volume_A3": 13.8, "largest_move_of_the_host_A": 0.14, "guest_Bader_charge_e": -0.43, "segregation_energy_eV": 0.02}}, {"form": "in place of Al, on the plane (the roomiest site)", "such_places_per_nm2": 4.6, "r²SCAN": {"site_without_the_guest": {"neighbours": "8 Rh at a mean 2.64 Å and 6 Al at a mean 3.03 Å", "Voronoi_volume_A3": 14.2}, "guest_to_neighbours_A": {"Rh": [2.63, 2.7, 2.7, 2.75, 2.75, 2.75, 2.75, 2.78], "Al": [2.81, 2.82, 2.82, 2.82, 3.17, 3.17]}, "guest_Voronoi_volume_A3": 14.6, "largest_move_of_the_host_A": 0.28, "guest_Bader_charge_e": -0.54, "segregation_energy_eV": 0.29}}], "lowest_form": {"segregation_energy_eV": {"r²SCAN": -0.99, "PBEsol": -0.91, "RPBE": -0.88}, "agreement": "The methods agree on the sign. In r²SCAN, PBEsol and RPBE the boundary binds the guest. They span 0.11 eV, or 11% of the largest."}, "cohesion": {"method": "The cell is parted at the weakest cut that was found for the clean boundary (others may be as weak) by 13 Å of vacuum, with a dipole correction, and relaxed. The change in the work of separation is the guest's energy on the faces less that in its lowest form at the boundary (Rice and Wang's measure), so a positive one strengthens it and a negative one embrittles it. This is ideal brittle parting, with no plasticity, and it matters only as far as the guest gathers there. r²SCAN relaxed 3 of the potential's forms on the faces.", "lab_check": "Too few measurements could be compared to pass or fail our changes to cohesion in conducting compounds. r²SCAN had the right sign for 0 of 2 guests that mechanical tests find to strengthen NiAl's boundaries, or for 2 of 2 with the guest left where the cut finds it. No other compound was checked.", "with_the_guest_in_its_lowest_form_on_or_just_under_either_face": {"form": "1.0 Å beyond the outermost plane of a face that ends in Al and Rh, with one Al site left empty on the other face", "r²SCAN": {"site_without_the_guest": {"neighbours": "5 Rh at a mean 2.55 Å and 3 Al at a mean 2.92 Å"}, "guest_to_neighbours_A": {"Al": [2.35, 2.45, 2.46], "Rh": [2.79, 2.89, 2.89]}, "largest_move_of_the_host_A": 0.17, "guest_Bader_charge_e": -1.3, "change_in_work_function_eV": -0.07, "segregation_energy_eV": -0.34}, "change_in_work_of_separation_eV_per_guest": {"r²SCAN": 0.65, "PBEsol": 0.97, "RPBE": 0.43}, "at_this_coverage": {"r²SCAN": {"J_m2": 0.12, "percent_of_the_clean_work": 3.0}}, "agreement": "The methods agree on the sign. In r²SCAN, PBEsol and RPBE it raises the work of separation of the boundary. They span 0.54 eV, or 56% of the largest."}, "with_the_guest_left_where_that_cut_finds_it": "the same form"}, "structure": {"about": "The lowest form at the boundary, relaxed in r²SCAN, in Å, from the guest outwards. The boundary is normal to z.", "cell": [[8.425, 5.159, 0.0], [-8.425, 5.159, 0.0], [0.0, 0.0, 29.547]], "atoms": "Rh 0.00 0.00 0.00; Al 0.00 -0.27 2.32; Rh 0.00 2.59 -0.47; Al -2.05 1.49 0.94; Al 2.05 1.49 0.94; Rh 0.00 -2.70 -0.37; Rh -2.25 -1.12 1.07; Rh 2.25 -1.12 1.07; Rh -2.11 0.79 -1.57; Rh 2.12 0.79 -1.57; Rh 0.00 -0.93 -2.76; Al -2.06 -1.76 -1.44; Al 2.07 -1.76 -1.44; Al 0.00 1.62 -2.74; Rh 0.00 2.37 2.31; Rh 0.00 -2.80 2.37; Rh 2.10 0.65 3.51; Rh -2.10 0.65 3.51; Al -4.20 -0.12 -0.35; Al 4.20 -0.12 -0.35; Al -2.12 3.36 -1.52; Al 2.12 3.36 -1.52; Al -2.11 -3.63 0.99; Al 2.11 -3.63 0.99; Al 0.00 -3.51 -2.72; Al 2.10 -0.08 -3.95; Al -2.10 -0.08 -3.95; Al 2.12 -1.92 3.47; Al -2.12 -1.92 3.47; Al -4.23 -0.22 2.34; Al 4.23 -0.22 2.34; Rh 0.00 -1.05 4.76; Rh -4.20 2.47 -0.39; Rh 4.21 2.47 -0.39; Al 0.00 1.53 4.70; Al 0.00 5.07 -0.36; Rh 0.00 4.25 -2.81; Rh -4.21 -0.95 -2.79; Rh 4.21 -0.95 -2.79; Rh 2.11 2.51 -4.00; Rh -2.11 2.51 -4.00; Al -2.10 3.24 3.46; Al 2.10 3.24 3.46; Rh 2.11 -2.66 -3.95; Rh -2.11 -2.67 -3.95; Rh 0.00 0.79 -5.19; Al -4.21 1.63 -2.74; Al 4.21 1.63 -2.74; Rh -4.18 2.36 2.35; Rh 4.18 2.36 2.35; Al 0.00 4.93 2.32; Al 0.00 -1.79 -5.15; Al 0.00 -3.63 4.72; Al 0.00 3.36 -5.19; Rh 0.00 4.10 4.75; Al 2.10 -0.17 5.93; Al -2.11 -0.17 5.93; Rh 4.21 -1.05 4.77; Rh -4.22 -1.05 4.77; Rh -6.31 -1.04 0.99; Rh 6.31 -1.04 0.99; Al -4.21 1.53 4.71; Al 4.21 1.53 4.71; Rh -6.30 0.75 -1.53; Rh 6.30 0.75 -1.53; Rh 4.21 0.78 -5.19; Rh -4.21 0.78 -5.19; Rh 2.10 2.40 5.94; Rh -2.10 2.40 5.94; Rh 0.00 -4.37 -5.19; Rh 2.10 -0.94 -6.40; Rh -2.11 -0.94 -6.40; Rh 2.11 -2.76 5.94; Rh -2.11 -2.76 5.94; Al 4.21 -1.80 -5.19; Al -4.21 -1.80 -5.19; Al 2.10 1.64 -6.40; Al -2.11 1.64 -6.40; Rh 0.00 0.70 7.16; Rh -6.31 0.65 3.51; Rh 6.31 0.65 3.51; Al 0.00 -1.89 7.16; Al -6.31 -0.08 -3.96; Al 6.31 -0.08 -3.96; Al 2.10 -3.52 -6.39; Al -2.11 -3.52 -6.39; Al 0.00 -0.08 -7.61; Al 0.00 3.27 7.16; Rh 0.00 2.49 -7.61; Rh 0.00 -2.66 -7.60; Rh 4.21 0.70 7.16; Rh -4.21 0.70 7.16; Rh 0.00 -4.46 7.16; Al 4.21 -1.89 7.16; Al -4.21 -1.89 7.16; Al 6.32 -0.18 5.93; Al -6.32 -0.18 5.93; Rh 2.10 -1.02 8.37; Rh -2.11 -1.02 8.37; Al 4.21 -0.08 -7.61; Al -4.21 -0.08 -7.61; Al 2.10 1.56 8.37; Al -2.11 1.56 8.37; Rh 6.32 -0.94 -6.41; Rh 4.21 2.49 -7.61; Rh -6.32 -0.94 -6.41; Rh -4.22 2.49 -7.61; Rh 2.10 0.78 -8.83; Rh -2.11 0.78 -8.83; Al 0.00 5.08 -7.61; Al 2.10 -1.81 -8.84; Al -2.11 -1.81 -8.84; Al 2.10 -3.59 8.37; Al -2.11 -3.59 8.37; Al 0.00 -0.14 9.58; Al 2.10 3.35 -8.84; Al -2.11 3.35 -8.84; Rh 0.00 2.43 9.58; Rh 0.00 -2.73 9.58; Rh 0.00 -0.95 -10.01; Al 0.00 1.63 -10.06; Al 4.21 -0.14 9.59; Al -4.22 -0.14 9.59; Rh 6.32 -1.01 8.37; Rh -6.32 -1.01 8.37; Al 0.00 -3.52 -10.05; Rh 4.21 2.43 9.59; Rh -4.21 2.43 9.59; Al 0.00 5.02 9.59; Rh 0.00 4.21 -10.01; Rh 6.32 0.78 -8.83; Rh -6.32 0.78 -8.83; Rh 4.21 -0.95 -10.01; Rh -4.22 -0.95 -10.01; Al 4.21 1.63 -10.06; Al -4.22 1.63 -10.06; Rh 2.10 0.73 10.81; Rh -2.11 0.73 10.81; Al 2.10 -1.86 10.82; Al -2.11 -1.86 10.82; Al 2.10 -0.09 -11.30; Al -2.11 -0.09 -11.30; Al 2.10 3.30 10.82; Al -2.11 3.30 10.82; Rh 2.10 2.50 -11.28; Rh -2.11 2.50 -11.28; Rh 2.10 -2.65 -11.27; Rh -2.11 -2.66 -11.27; Rh 0.00 -0.98 11.99; Al 0.00 1.60 12.03; Rh -0.01 0.77 -12.41; Rh 6.31 0.73 10.81; Rh -6.32 0.73 10.81; Al 0.00 -3.56 12.03; Al -0.01 -1.79 -12.45; Rh 0.00 4.17 11.99; Rh 4.21 -0.98 11.99; Rh -4.22 -0.98 11.99; Al 4.21 1.60 12.03; Al -4.22 1.60 12.03; Al -0.01 3.37 -12.45; Al 6.31 -0.09 -11.30; Al -6.32 -0.09 -11.30; Rh 4.21 0.77 -12.41; Rh -4.22 0.77 -12.41; Rh -0.01 -4.39 -12.41; Al 4.21 -1.79 -12.45; Al -4.22 -1.79 -12.45; Al 2.10 -0.11 13.28; Al -2.11 -0.11 13.28; Rh 2.10 2.49 13.25; Rh -2.11 2.49 13.25; Rh 2.10 -2.67 13.25; Rh -2.11 -2.67 13.25; Rh 2.10 -0.93 -13.78; Rh -2.11 -0.93 -13.78; Al 2.10 1.64 -13.78; Al -2.11 1.64 -13.78; Al 2.10 -3.51 -13.78; Al -2.11 -3.51 -13.78; Rh -0.01 0.77 14.39; Al -0.01 -1.79 14.42; Al 6.31 -0.11 13.28; Al -6.32 -0.11 13.28; Al -0.01 3.37 14.42; Rh 4.21 0.77 14.39; Rh -4.22 0.77 14.39; Rh -0.01 -4.39 14.39; Al 4.21 -1.79 14.42; Al -4.22 -1.79 14.42; Rh 6.31 -0.93 -13.78; Rh -6.32 -0.93 -13.78"}, "run_times": ["relaxations with the learned potential PET-MAD, which propose the guest's sites, 3 runs (128 to 192 atoms): 72 to 253 s each on 16 vCPUs (AMD EPYC, Intel Xeon).", "r²SCAN relaxation, 10 runs (128 to 192 atoms): 104 to 477 s each on 8 vCPUs (AMD EPYC).", "r²SCAN single point, with a search for lower electronic states, in the DFT code, 4 runs (128 to 192 atoms): 32 to 57 s each on one H100.", "r²SCAN single point, with a search for lower electronic states, in the DFT code, 4 runs (128 to 192 atoms): 31 to 67 s each on one H200.", "PBEsol stresses of the perfect crystal, for its lattice, in the DFT code (2 atoms): 10 s on 16 vCPUs (AMD EPYC).", "PBEsol single point, with a search for lower electronic states, in the DFT code, 3 runs (128 to 192 atoms): 17 to 28 s each on one H200.", "PBEsol single point, with a search for lower electronic states, in the DFT code, 3 runs (128 to 192 atoms): 21 to 28 s each on one H100.", "RPBE stresses of the perfect crystal, for its lattice, in the DFT code (2 atoms): 8 s on 16 vCPUs (AMD EPYC).", "RPBE single point, with a search for lower electronic states, in the DFT code, 2 runs (128 to 192 atoms): 19 to 38 s each on one H100.", "RPBE single point, with a search for lower electronic states, in the DFT code, 4 runs (128 to 192 atoms): 17 to 37 s each on one H200.", "r²SCAN relaxation (192 atoms): 16 s on one H100.", "r²SCAN relaxation, 4 runs (192 atoms): 14 to 19 s each on one H200."]}